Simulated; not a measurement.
{"formula": "Co2HfSn", "space_group": "Fm-3m", "property": "shifts of the vibrations at Γ with pressure", "method": {"name": "harmonic modes at Γ, from force constants by displacements in r²SCAN, in cells with 2% less and more volume, with the shape and atoms relaxed, in the same magnetic order", "program": "The DFT code, with our own scripts for the modes and their slopes", "known_error": "In our only test on a metal, Sb, the slope was nearly twice the measured one, while in 14 insulators without moments, half of 62 measured slopes, all under 10 cm⁻¹ per GPa, were met within 0.4."}, "notes": ["A Grüneisen parameter is −d ln ν/d ln V, and a slope is that times the frequency over the bulk modulus, both at zero pressure and 0 K.", "In our tests, two codes' Grüneisen parameters differed by up to 0.15 for lines above 170 cm⁻¹, and mostly by up to 0.4 for those from 90 to 150, and none under 90 was compared. For a line near 90 cm⁻¹ that pressure softens fast, they were −5.9 and −4.4.", "In our tests on 20 non-magnetic metals in r²SCAN, 1.5 times the k-points along each axis changed the highest line's Grüneisen parameter by 3% or less in 18, and by 10 and 14% in the other two.", "The k-points can move a metal's low modes far: in our tests a denser mesh raised one by half in one metal, and made a large imaginary one real in another.", "The values leave out spin–orbit coupling.", "The remaining notes are on the crystal's structure and ground state.", "r²SCAN can give a metal moments that are too large, or that the real one lacks, and can choose the wrong order."], "caution": "Some of these results are doubtful; see the notes after them.", "values": {"highest_mode_slope_cm-1_per_GPa": 2.2, "highest_mode_gruneisen_parameter": 1.89, "least_gruneisen_parameter_of_modes_from_50_cm-1": 1.82, "modes": [{"frequency_cm-1": 170, "symmetry": "T1u", "allowed_in": "infrared", "gruneisen_parameter": 1.82, "slope_cm-1_per_GPa": 1.8, "kinetic_energy_and_motion": "Hf 52%, Sn 42%"}, {"frequency_cm-1": 199, "symmetry": "T1u", "allowed_in": "infrared", "gruneisen_parameter": 2.12, "slope_cm-1_per_GPa": 2.5, "kinetic_energy_and_motion": "Co 66%, Sn 29%"}, {"frequency_cm-1": 202, "symmetry": "T2g", "allowed_in": "Raman", "gruneisen_parameter": 1.89, "slope_cm-1_per_GPa": 2.2, "kinetic_energy_and_motion": "Co 100%"}], "bulk_modulus_GPa": 171}, "structure": {"cell": {"a": 6.221}, "sites": [["Co", "8c", 0.25, 0.25, 0.25], ["Hf", "4a", 0, 0, 0], ["Sn", "4b", 0.5, 0.5, 0.5]], "relaxed_in": "r²SCAN", "starting_structure": "a measured one from the Crystallography Open Database"}, "ground_state": {"method": "r²SCAN", "program": "dft", "energy_above_hull_meV_per_atom": 0, "magnetic_order": "ferromagnetic"}, "notes_on_the_results": {"notes": ["If it's really a metal, free electrons largely hide the infrared lines.", "A separate calculation of its harmonic spectrum, by frozen waves, found no imaginary mode at its own wavevectors."]}, "run_times": {"this_property": ["r²SCAN relaxation in a fixed cell, 3 runs (4 atoms, 15×15×15 k-mesh, spin-polarised, 1 step): 7 s each on 16 vCPUs (AMD EPYC), summing to 21 s.", "r²SCAN finite-difference Γ-point phonons with their ground state, 3 runs (4 atoms, 15×15×15 k-mesh, spin-polarised): 1.7 to 2.5 min each on 16 vCPUs (Intel Xeon), summing to 6.2 min.", "Together these used 1.7 vCPU-hours."]}}